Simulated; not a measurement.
{"formula": "Sn5Se6", "space_group": "C2/m", "property": "Mössbauer parameters", "of": {"nucleus": "119Sn"}, "method": {"name": "r²SCAN+rVV10", "program": "dft", "known_error": "In our tests its isomer shifts missed 27 measured ones by 0.12 mm/s on average, and its splittings were typically a quarter off, and too large for tin(II)."}, "notes": ["The parameters are for atoms at rest. The splitting has the sign of eQVzz, for the excited nucleus's tabulated quadrupole moment Q of −132 mb (Stone, IAEA, INDC(NDS)-0833, 2021). A site's number counts its element's sites in the structure's order.", "The isomer shift is against CaSnO₃ or SnO₂, from the density at the nucleus by a straight line that is fitted to measured shifts. How well it ranks similar crystals hasn't been tested.", "Spin–orbit coupling is left out, which can move the gradients at and beside Sn. In our tests it moved some heavy elements' by next to nothing, and Bi's in Bi₂Se₃ by over half."], "structure": {"cell": {"a": 7.129, "b": 12.369, "c": 7.149, "beta": 109.3}, "sites": [["Sn", "2a", 0, 0, 0], ["Sn", "4g", 0, 0.3315, 0], ["Sn", "4h", 0, 0.1633, 0.5], ["Se", "4i", 0.2437, 0, 0.7411], ["Se", "8j", 0.2459, 0.1696, 0.2474]], "relaxed_in": "r²SCAN+rVV10", "starting_structure": "a calculated one from the Alexandria database"}, "values": {"sites": {"Sn1": {"isomer_shift_mm_per_s": 3.31, "quadrupole_splitting_mm_per_s": -0.16, "Vzz_1e21_V_per_m2": 1.99, "asymmetry": 0.0, "Vzz_axis": "at 46° to its shortest bond (to Se)"}, "Sn2": {"isomer_shift_mm_per_s": 3.24, "quadrupole_splitting_mm_per_s": -0.15, "Vzz_1e21_V_per_m2": 1.72, "asymmetry": 0.59, "Vzz_axis": "at 81° to its shortest bond (to Se)"}, "Sn3": {"isomer_shift_mm_per_s": 3.18, "quadrupole_splitting_mm_per_s": -0.16, "Vzz_1e21_V_per_m2": 1.93, "asymmetry": 0.39, "Vzz_axis": "at 77° to its shortest bond (to Se)"}}, "mean_isomer_shift_mm_per_s": 3.23}, "ground_state": {"method": "r²SCAN+rVV10", "program": "dft", "energy_above_hull_meV_per_atom": 46, "magnetic_order": "none"}, "notes_on_the_results": {"notes": ["At Sn1, a coarser mesh of k-points changes the quadrupole splitting by 0.01 mm/s.", "By Löwdin's projections, Sn1's valence shell holds 1.78 s and 1.82 p electrons, of which the p orbital along the axis of Vzz holds 0.59 electrons, and the two across it 0.61 each on average; Sn2's valence shell holds 1.77 s and 1.83 p electrons, of which the p orbital along the axis of Vzz holds 0.60 electrons, and the two across it 0.61 each on average; Sn3's valence shell holds 1.74 s and 1.85 p electrons, of which the p orbital along the axis of Vzz holds 0.61 electrons, and the two across it 0.62 each on average. These counts move charge from anions to cations, so they compare only between sites with like neighbours, and to about 0.03 electron. So small an imbalance says little about the gradient. In a few test crystals an s electron was worth about +3.6 mm/s of shift, and a p electron −0.4."]}, "run_times": {"this_property": ["r²SCAN+rVV10 single point with electric field gradients, 2 runs (11 atoms): 34 s (9×9×9 k-mesh) and 35 s (288 k-points) on 16 vCPUs (Intel Xeon).", "r²SCAN+rVV10 single point (11 atoms, 288 k-points): 34 s on 16 vCPUs (Intel Xeon).", "Together these used 27 vCPU-minutes."]}}